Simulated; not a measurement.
{"formula": "TiCr2", "space_group": "Fd-3m", "property": "phonon spectrum", "method": {"name": "harmonic phonons by finite displacements in r²SCAN", "program": "The DFT code for the forces and phonopy 4.13 for the interpolation, with our own scripts for the force constants and sums", "known_error": "In our tests on crystals that r²SCAN makes metals without moments, the entropy at 298 K was typically 2% from the measured one and at worst 13% too low (13 crystals), the highest optical frequency at Γ, without any longitudinal shift, typically 4% and at worst 14% (14), and the zone's boundary wasn't tested."}, "notes": ["The force constants are from frozen waves at 6 distinct wavevectors, on a superlattice that is at least 13 Å across.", "The electrons are smeared by 0.15 eV, which weakens any anomaly that comes from the Fermi surface.", "The sums over the modes are given whether or not the crystal survives to each temperature, and leave out anharmonicity, thermal expansion and the electrons' part.", "The k-points can move a metal's low modes far: in our tests a denser mesh raised one by half in one metal, and made a large imaginary one real in another.", "An instability that the Fermi surface causes between the calculated wavevectors could be missed, as could a weak one to a uniform strain.", "The Debye temperature is that of a Debye spectrum with the same mean frequency, and can lie far from the usual one, which rests on the sound waves.", "The dispersion's lines are in the reciprocal axes of the conventional cell, and run from Γ up to the wave that doubles the primitive cell. A point with * is interpolated, which is least sure for the lowest branches, and can make a real mode imaginary.", "The remaining notes are on the crystal's structure and ground state.", "r²SCAN puts the magnetic metals Cr, Fe and Co too low in energy beside many of their compounds, so one that has been made can seem unstable, most of all where that element is among its competing phases."], "values": {"has_imaginary_modes": false, "highest_frequency_cm-1": 410, "optical_frequencies_at_gamma_cm-1": [236, 236, 236, 261, 261, 261, 275, 275, 288, 288, 288, 323, 323, 323, 410], "frequencies_at_zone_boundary_cm-1": {"L": [152, 152, 158, 158, 245, 249, 249, 249, 254, 260, 260, 261, 266, 292, 292, 313, 313, 378], "X": [176, 176, 191, 191, 222, 222, 222, 222, 244, 244, 245, 245, 277, 277, 310, 310, 332, 332]}, "dispersion_cm-1": {"(ζ, 0, 0)": {"ζ = 0": [0, 0, 0, 236, 236, 236, 261, 261, 261, 275, 275, 288, 288, 288, 323, 323, 323, 410], "ζ = 1/4*": [46, 46, 83, 235, 235, 236, 260, 260, 260, 263, 271, 282, 282, 295, 320, 320, 322, 404], "ζ = 1/2": [93, 93, 162, 227, 227, 232, 244, 257, 258, 258, 259, 266, 266, 302, 313, 313, 318, 385], "ζ = 3/4*": [140, 140, 212, 212, 225, 228, 229, 239, 239, 248, 250, 251, 251, 299, 310, 310, 320, 357], "ζ = 1": [176, 176, 191, 191, 222, 222, 222, 222, 244, 244, 245, 245, 277, 277, 310, 310, 332, 332]}, "(ζ, ζ, 0)": {"ζ = 0": [0, 0, 0, 236, 236, 236, 261, 261, 261, 275, 275, 288, 288, 288, 323, 323, 323, 410], "ζ = 1/4*": [57, 65, 121, 229, 232, 235, 255, 258, 261, 265, 265, 279, 280, 298, 315, 318, 321, 399], "ζ = 1/2": [121, 131, 204, 210, 215, 223, 224, 250, 254, 255, 258, 270, 276, 295, 304, 305, 313, 370], "ζ = 3/4*": [173, 175, 195, 197, 197, 199, 230, 234, 245, 248, 260, 268, 283, 286, 294, 307, 310, 341], "ζ = 1": [176, 176, 191, 191, 222, 222, 222, 222, 244, 244, 245, 245, 277, 277, 310, 310, 332, 332]}, "(ζ, ζ, ζ)": {"ζ = 0": [0, 0, 0, 236, 236, 236, 261, 261, 261, 275, 275, 288, 288, 288, 323, 323, 323, 410], "ζ = 1/8*": [36, 36, 76, 234, 234, 238, 259, 261, 261, 268, 268, 282, 290, 290, 321, 321, 322, 406], "ζ = 1/4*": [74, 74, 148, 220, 220, 241, 256, 258, 258, 263, 263, 272, 291, 291, 315, 317, 317, 394], "ζ = 3/8*": [114, 114, 192, 192, 210, 242, 251, 251, 254, 261, 262, 262, 291, 291, 297, 314, 314, 383], "ζ = 1/2": [152, 152, 158, 158, 245, 249, 249, 249, 254, 260, 260, 261, 266, 292, 292, 313, 313, 378]}}, "density_of_states": {"bin_width_cm-1": 25, "percent_of_modes": [0, 0, 1, 1, 2, 3, 5, 6, 11, 15, 24, 11, 15, 1, 2, 2, 0]}, "mean_frequency_cm-1": 248, "mean_frequency_by_element_cm-1": {"Ti": 240, "Cr": 252}, "debye_temperature_of_the_mean_frequency_K": 476, "widest_gap_cm-1": 0, "zero_point_energy_meV_per_atom": 46.1, "vibrational_free_energy_meV_per_atom": {"50 K": 46, "100 K": 45, "200 K": 35, "298 K": 16, "600 K": -84, "1000 K": -275}, "vibrational_entropy_J_per_K_mol_atoms": {"50 K": 0.6, "100 K": 4.4, "200 K": 14.7, "298 K": 23.0, "600 K": 39.3, "1000 K": 51.8}, "isochoric_heat_capacity_J_per_K_mol_atoms": {"50 K": 2.0, "100 K": 9.9, "200 K": 19.1, "298 K": 22.0, "600 K": 24.2, "1000 K": 24.7}, "isochoric_specific_heat_at_298_K_J_per_g_K": 0.436, "mean_on_site_force_constant_N_per_m": {"Ti": 171, "Cr": 207}, "rms_displacement_along_one_axis_at_298_K_Å": {"Ti": 0.064, "Cr": 0.061}, "rms_displacement_along_one_axis_at_0_K_Å": {"Ti": 0.04, "Cr": 0.038}}, "measured": ["Measured: standard entropy 86.5 J/(mol K) (cubic, 298 K).", "Measured: standard entropy 28.8 J/(K·mol of atoms) (cubic, 298 K)."], "structure": {"origin_choice": 2, "cell": {"a": 6.823}, "sites": [["Ti", "8a", 0.125, 0.125, 0.125], ["Cr", "16d", 0.5, 0.5, 0.5]], "relaxed_in": "r²SCAN", "starting_structure": "a calculated one from the Materials Project"}, "ground_state": {"method": "r²SCAN", "program": "dft", "energy_above_hull_meV_per_atom": 82, "magnetic_order": "none"}, "notes_on_the_results": {"notes": ["The zone's boundary is listed only where a wave doubles the cell. The softest mode there has 94% of its kinetic energy on Cr, and moves the atoms mostly across the wavevector. Cr moves furthest.", "The spectrum has no gap wider than 6 cm⁻¹."]}, "run_times": {"this_property": ["r²SCAN single point (6 atoms, 12×12×12 k-mesh): 10 s on 4 vCPUs (AMD EPYC).", "r²SCAN single point, 14 runs: from 28 s (6 atoms, 12×12×12 k-mesh) to 2.8 min (24 atoms, 432 k-points) on 16 vCPUs (AMD EPYC), summing to 24 min.", "phonopy, phonon spectrum and thermal properties from given force constants (6 atoms): 1 s on 4 vCPUs (AMD EPYC).", "phonopy, phonon density of states from given force constants (6 atoms): 1 s on 4 vCPUs (AMD EPYC).", "phonopy, phonon dispersion from given force constants (6 atoms): 2 s on 4 vCPUs (AMD EPYC).", "Together these used 6.4 vCPU-hours."]}}